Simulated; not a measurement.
{"formula": "PuH2Cl", "space_group": "R-3m", "property": "magnetic ground state among collinear orders", "method": {"name": "r²SCAN+rVV10", "program": "dft", "known_error": "On compounds of Ce, Yb and the actinides in our tests, it told rightly whether a magnet has a net moment or is an antiferromagnet in 29 of 41, and gave moments to 30 of 43 that have no magnetic order."}, "notes": ["The moments are spins alone, and a site's is that within a sphere whose radius is about 0.4 of its atom's shortest bond.", "The values with spin–orbit coupling rest on a further run, with no atom moved and the spins started along c. All the others leave it out. A small change in an actinide's spin doesn't show that the coupling matters little.", "A partly filled 5f shell has several states in r²SCAN, and a calculation can end in one that is up to 0.1 eV per atom above the lowest, with another gap and another ranking of the magnetic orders.", "The moments on plutonium are the spins alone, without the orbital moment, which opposes the spin and is usually as large or larger. The real moments on plutonium, and their order, may be quite different, or they may vanish. With five 5f electrons plutonium's real moment is about 1 μB at most, and with six it is zero, so a larger spin here doesn't mean a larger real moment.", "r²SCAN puts the filled 5f levels of plutonium too high and the empty ones too low, so the real gap may be much wider than r²SCAN's.", "The ground state's two gaps alone don't show whether spin–orbit coupling has inverted the bands.", "With spin–orbit coupling a gap in r²SCAN+rVV10 is usually too narrow, unless the bands are inverted, so it needn't be nearer the real one than the gap without."], "caution": "Some of these results are doubtful; see the notes after them.", "values": {"magnetic_order": "antiferromagnetic", "kind_of_order_is_decided_in_this_method": false, "net_moment_μB_per_formula_unit": 0.0, "site_moments_μB": {"Pu": [4.21, -4.21]}, "with_spin_orbit": {"sizes_of_spin_moments_μB": {"Pu": 4.03}}, "without_it_on_the_same_k_points": {"sizes_of_spin_moments_μB": {"Pu": 4.21}}, "list_of_orders_from_another_structure_or_filling": [{"order": "spins opposed in none of the Pu–Pu pairs at 3.80 Å, all at 3.95 Å, none at 6.54 Å and none at 6.58 Å", "energy_meV_per_magnetic_atom": -213}, {"order": "the ground state's order (spins opposed in none of the Pu–Pu pairs at 3.80 Å, all at 3.95 Å, all at 6.54 Å and none at 6.58 Å)", "energy_meV_per_magnetic_atom": -213}, {"order": "spins opposed in 2/3 of the Pu–Pu pairs at 3.80 Å, 1/3 at 3.95 Å, none at 6.54 Å and 2/3 at 6.58 Å", "energy_meV_per_magnetic_atom": -94}, {"order": "spins opposed in 2/3 of the Pu–Pu pairs at 3.80 Å, 1/3 at 3.95 Å, all at 6.54 Å and 2/3 at 6.58 Å", "energy_meV_per_magnetic_atom": -94}, {"order": "parallel spins", "energy_meV_per_magnetic_atom": 0}]}, "structure": {"cell": {"a": 3.802, "c": 29.421}, "sites": [["Pu", "6c", 0, 0, 0.1107], ["H", "6c", 0, 0, 0.188], ["H", "6c", 0, 0, 0.4523], ["Cl", "6c", 0, 0, 0.2839]], "relaxed_in": "r²SCAN+rVV10", "starting_structure": "a calculated one, made by putting other elements into a structure from the Materials Project or the Crystallography Open Database and relaxing it with the learned potential PET-OMat"}, "ground_state": {"method": "r²SCAN+rVV10", "program": "dft", "energy_above_hull_meV_per_atom": 0}, "notes_on_the_results": {"notes": ["By their coarse meshes of k-points, the list's energies can be several meV off.", "The magnetic order is undecided, since the states that were compared may fill their orbitals differently. The values are for the one that ends lowest. Spins are parallel out to 3.80 Å, and opposed in all of the Pu–Pu pairs at 3.96 Å and in all at 5.49 Å. The spins form alternating (001) layers, 3.3 to 6.5 Å apart.", "This is the lowest state found from 12 collinear starts. The list's distances and energies, per Pu, are from rougher runs with fewer k-points, on the structure to which parallel spins first relaxed. With the two compared states relaxed and with the full k-points, this state lies 75 meV per Pu below parallel spins. The order that is lowest in the list has no final run to set against this one, so the pattern of the opposed spins is in doubt. The list leaves out further states, from −85 up. In the list, the state at 0 is a metal.", "The starting structure's symmetry leaves electrons in a partly filled degenerate level, which this order's lower symmetry splits. Parallel spins weren't found with it split alike, so the difference between the two isn't a coupling of spins alone.", "Spin–orbit coupling, which the search of orders leaves out, splits an f shell's levels by itself, so the real crystal may gain nothing by distorting.", "The list is from before parallel spins gained 139 meV per Pu, so its differences hold much of that gain, and aren't couplings of the spins."]}}